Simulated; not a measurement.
{"formula": "CdSiN2", "space_group": "Pna2_1", "property": "Raman spectrum", "method": {"name": "harmonic modes at Γ, from force constants, Born charges and Raman tensors by perturbation theory in r²SCAN, with Placzek's formula for a powder's areas at 532 nm and 300 K, off resonance", "program": "The DFT code, with our own scripts for the modes, their symmetries and their areas", "known_error": "In our tests on 40 insulators, half of 110 measured Raman lines were met within 1.4%, and nine in ten within 7%; the line of largest area was the one that is measured strongest in 8 of 10 crystals (whose spectra we took from memory), and no efficiency was set against a measured one."}, "notes": ["Strongest means of largest area. Widths aren't calculated, and a narrow line may stand taller.", "Only a few kinds of bond are examined in naming a mode's motion, so it may also stretch others.", "Stability away from Γ wasn't calculated.", "The remaining notes are on the crystal's structure and ground state.", "The gap in r²SCAN is typically 20 to 30% too narrow, by our tests."], "caution": "Some of these results are doubtful; see the notes after them.", "values": {"lines_allowed_by_symmetry": 45, "strongest_line_cm-1": 576, "strongest_line_percent_of_area": 37, "strongest_line_efficiency_1e-9_per_cm_per_sr": 66, "total_efficiency_1e-9_per_cm_per_sr": 180, "lines": [{"frequency_cm-1": 94, "symmetry": "A1", "area_percent_of_strongest": 20, "kinetic_energy_and_motion": "Cd 96%"}, {"frequency_cm-1": 103, "symmetry": "A2", "area_percent_of_strongest": 6, "kinetic_energy_and_motion": "Cd 94%"}, {"frequency_cm-1": 110, "symmetry": "B1", "area_percent_of_strongest": "<1", "kinetic_energy_and_motion": "Cd 90%"}, {"frequency_cm-1": 112, "symmetry": "A2", "area_percent_of_strongest": "<1", "kinetic_energy_and_motion": "Cd 93%"}, {"frequency_cm-1": 126, "symmetry": "A1", "area_percent_of_strongest": 4, "kinetic_energy_and_motion": "Cd 94%"}, {"frequency_cm-1": 129, "symmetry": "B2", "area_percent_of_strongest": "<1", "kinetic_energy_and_motion": "Cd 96%"}, {"frequency_cm-1": 132, "symmetry": "B1", "area_percent_of_strongest": "<1", "kinetic_energy_and_motion": "Cd 95%"}, {"frequency_cm-1": 136, "symmetry": "A2", "area_percent_of_strongest": 1, "kinetic_energy_and_motion": "Cd 97%"}, {"frequency_cm-1": 138, "symmetry": "B2", "area_percent_of_strongest": 2, "kinetic_energy_and_motion": "Cd 98%"}, {"frequency_cm-1": 200, "symmetry": "B1", "area_percent_of_strongest": 3, "kinetic_energy_and_motion": "Si 38%, Cd 33%, N 29%"}, {"frequency_cm-1": 214, "symmetry": "A1", "area_percent_of_strongest": 6, "kinetic_energy_and_motion": "Si 37%, Cd 33%, N 30%"}, {"frequency_cm-1": 236, "symmetry": "B2", "area_percent_of_strongest": 1, "kinetic_energy_and_motion": "Si 38%, Cd 33%, N 29%"}, {"frequency_cm-1": 290, "symmetry": "A1", "area_percent_of_strongest": 6, "kinetic_energy_and_motion": "Si 59%, N 36%"}, {"frequency_cm-1": 293, "symmetry": "A2", "area_percent_of_strongest": "<1", "kinetic_energy_and_motion": "Si 57%, N 36%"}, {"frequency_cm-1": 354, "symmetry": "B1", "area_percent_of_strongest": "<1", "kinetic_energy_and_motion": "N 55%, Si 35%"}, {"frequency_cm-1": 361, "symmetry": "A2", "area_percent_of_strongest": 19, "kinetic_energy_and_motion": "N 60%, Si 34%"}, {"frequency_cm-1": 380, "symmetry": "A2", "area_percent_of_strongest": 2, "kinetic_energy_and_motion": "N 74%, Si 25%"}, {"frequency_cm-1": 387, "symmetry": "B2", "area_percent_of_strongest": "<1", "kinetic_energy_and_motion": "N 68%, Si 29%"}, {"frequency_cm-1": 408, "symmetry": "B1", "area_percent_of_strongest": 2, "kinetic_energy_and_motion": "N 71%, Si 25%"}, {"frequency_cm-1": 419, "symmetry": "A1", "area_percent_of_strongest": 21, "kinetic_energy_and_motion": "N 97%"}, {"frequency_cm-1": 452, "symmetry": "A1", "area_percent_of_strongest": 19, "kinetic_energy_and_motion": "N 69%, Si 29%"}, {"frequency_cm-1": 463, "symmetry": "B1", "area_percent_of_strongest": 3, "kinetic_energy_and_motion": "N 66%, Si 33%"}, {"frequency_cm-1": 475, "symmetry": "B2", "area_percent_of_strongest": 6, "kinetic_energy_and_motion": "N 95%"}, {"frequency_cm-1": 512, "symmetry": "A1", "area_percent_of_strongest": 11, "kinetic_energy_and_motion": "Si 55%, N 45%"}, {"frequency_cm-1": 513, "symmetry": "A2", "area_percent_of_strongest": 1, "kinetic_energy_and_motion": "N 94%"}, {"frequency_cm-1": 521, "symmetry": "B2", "area_percent_of_strongest": 1, "kinetic_energy_and_motion": "Si 66%, N 33%"}, {"frequency_cm-1": 540, "symmetry": "B1", "area_percent_of_strongest": 2, "kinetic_energy_and_motion": "N 71%, Si 28%"}, {"frequency_cm-1": 546, "symmetry": "A2", "area_percent_of_strongest": "<1", "kinetic_energy_and_motion": "Si 58%, N 42%"}, {"frequency_cm-1": 573, "symmetry": "B2", "area_percent_of_strongest": 2, "kinetic_energy_and_motion": "N 76%, Si 23%"}, {"frequency_cm-1": 576, "symmetry": "A1", "area_percent_of_strongest": 100, "kinetic_energy_and_motion": "N 97%"}, {"frequency_cm-1": 579, "symmetry": "A2", "area_percent_of_strongest": 2, "kinetic_energy_and_motion": "N 64%, Si 36%"}, {"frequency_cm-1": 628, "symmetry": "B1", "area_percent_of_strongest": "<1", "kinetic_energy_and_motion": "N 63%, Si 37%"}, {"frequency_cm-1": 654, "symmetry": "B2", "area_percent_of_strongest": 8, "kinetic_energy_and_motion": "N 50%, Si 50%; stretches Si–N"}, {"frequency_cm-1": 660, "symmetry": "A1", "area_percent_of_strongest": 1, "kinetic_energy_and_motion": "Si 57%, N 42%; stretches Si–N"}, {"frequency_cm-1": 680, "symmetry": "B2", "area_percent_of_strongest": 1, "kinetic_energy_and_motion": "Si 52%, N 48%; stretches Si–N"}, {"frequency_cm-1": 708, "symmetry": "A2", "area_percent_of_strongest": 10, "kinetic_energy_and_motion": "N 55%, Si 45%; stretches Si–N"}, {"frequency_cm-1": 727, "symmetry": "B1", "area_percent_of_strongest": 1, "kinetic_energy_and_motion": "N 53%, Si 47%; stretches Si–N"}, {"frequency_cm-1": 874, "symmetry": "A1", "area_percent_of_strongest": 3, "kinetic_energy_and_motion": "N 79%, Si 21%; stretches Si–N"}, {"frequency_cm-1": 881, "symmetry": "B1", "area_percent_of_strongest": "<1", "kinetic_energy_and_motion": "N 80%, Si 20%; stretches Si–N"}, {"frequency_cm-1": 883, "symmetry": "B2", "area_percent_of_strongest": "<1", "kinetic_energy_and_motion": "N 83%, Si 17%; stretches Si–N"}, {"frequency_cm-1": 917, "symmetry": "A2", "area_percent_of_strongest": "<1", "kinetic_energy_and_motion": "N 80%, Si 20%; stretches Si–N"}, {"frequency_cm-1": 927, "symmetry": "A1", "area_percent_of_strongest": 2, "kinetic_energy_and_motion": "N 81%, Si 19%; stretches Si–N"}, {"frequency_cm-1": 935, "symmetry": "A2", "area_percent_of_strongest": "<1", "kinetic_energy_and_motion": "N 85%, Si 15%; stretches Si–N"}, {"frequency_cm-1": 938, "symmetry": "B2", "area_percent_of_strongest": "<1", "kinetic_energy_and_motion": "N 97%; stretches Si–N"}, {"frequency_cm-1": 968, "symmetry": "B1", "area_percent_of_strongest": "<1", "kinetic_energy_and_motion": "N 85%; stretches Si–N"}], "optical_modes_by_where_symmetry_allows_them": {"Raman": "12A2", "Raman and infrared": "11A1 + 11B1 + 11B2"}, "mean_electronic_permittivity": 5.25}, "structure": {"cell": {"a": 5.379, "b": 6.714, "c": 5.25}, "sites": [["Cd", "4a", 0.0756, 0.1241, 0], ["Si", "4a", 0.0628, 0.6248, 0.0036], ["N", "4a", 0.0375, 0.5801, 0.3303], ["N", "4a", 0.1244, 0.1696, 0.4274]], "relaxed_in": "r²SCAN", "starting_structure": "a calculated one from the Alexandria database"}, "ground_state": {"method": "r²SCAN", "program": "dft", "energy_above_hull_meV_per_atom": 17, "magnetic_order": "none"}, "notes_on_the_results": {"notes": ["In the vibration at 576 cm⁻¹, with the largest move of an atom taken as 0.1 Å, the first-order changes of length include +0.03 to +0.05 Å for Si–N (1.74 to 1.76 Å long, and changing most at 1.75) and −0.09 to −0.05 Å for Cd–N (2.26 to 2.28 Å long, and changing most at 2.26).", "For the three strongest lines, the sites with at least 15% of the kinetic energy are: N1 (53%) and N2 (44%) in the A1 line at 576 cm⁻¹; N1 (95%) in the A1 line at 419 cm⁻¹; Cd (96%) in the A1 line at 94 cm⁻¹. An element's sites are numbered in the structure's order.", "With a least direct gap of only 2.51 eV in r²SCAN, the Raman strengths are rough, and in our test a gap of 1.2 eV gave ZnO the wrong strongest line. They grow fast as a gap narrows, so any error in the gap shows in them, and a laser of 2.33 eV that is near the real gap, or above it, gives other strengths, by resonance.", "Polar modes are given at their transverse frequencies, with only the Raman area that is scattered within about 15 cm⁻¹ of those. Their longitudinal and oblique waves scatter at other frequencies, up to 1018 cm⁻¹, and are left out of the lines, the total and the shares.", "The remaining notes are on the crystal's structure and ground state.", "Learned potentials relaxed some other structures of this formula and put them higher, and DFT didn't calculate them, so one may still be lower."]}, "run_times": {"this_property": ["r²SCAN DFPT Γ-point phonons, permittivity and Born charges with their ground state (16 atoms, 72 k-points, further k-points of its own for the field's response): 54 s on 16 vCPUs (Intel Xeon).", "r²SCAN DFPT Raman tensors and χ⁽²⁾ with their ground state (16 atoms, 100 k-points, further k-points of its own for the field's response): 2.5 min on 16 vCPUs (AMD EPYC).", "Together these used 55 vCPU-minutes."]}}